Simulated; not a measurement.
{"formula": "C10H10BrNS", "space_group": "P-1", "property": "electric field gradients and quadrupole couplings", "method": {"name": "r²SCAN+rVV10", "program": "dft", "known_error": "In our tests on 74 crystals, 83 quadrupole couplings of various elements lay typically 10% from the measured ones, and within 25% four times in five, though small ones can be far off."}, "notes": ["The gradients are for atoms at rest. Vzz is the tensor's principal value of largest size. A coupling is the size of eQVzz/h, for the isotope's tabulated quadrupole moment Q (Stone, IAEA, INDC(NDS)-0833, 2021). A site's number counts its element's sites in the structure's order.", "Our tests had no ²H, and no ¹⁴N in a molecule. Where water or a CH₃, NH₃ or NH₄ group turns, a measured coupling is an average, and can be far smaller.", "The remaining notes are on the crystal's structure and ground state.", "In a crystal of molecules, the gap in r²SCAN+rVV10 was typically 35 to 45% narrower than by G₀W₀ in our tests."], "caution": "Some of these results are doubtful; see the notes after them.", "structure": {"cell": {"a": 7.431, "b": 8.076, "c": 8.91, "alpha": 100.92, "beta": 91.31, "gamma": 109.81}, "sites": [["C", "2i", 0.0109, 0.1958, 0.391], ["C", "2i", 0.0632, 0.2667, 0.546], ["C", "2i", 0.0895, 0.295, 0.2803], ["C", "2i", 0.1981, 0.4402, 0.587], ["C", "2i", 0.2103, 0.1617, 0.9055], ["C", "2i", 0.2109, 0.461, 0.8715], ["C", "2i", 0.2225, 0.4682, 0.3215], ["C", "2i", 0.2773, 0.5408, 0.4774], ["C", "2i", 0.3048, 0.3268, 0.8854], ["C", "2i", 0.3914, 0.7013, 0.7407], ["H", "2i", -0.0034, 0.1932, 0.632], ["H", "2i", 0.0437, 0.2358, 0.1599], ["H", "2i", 0.0541, 0.3979, 0.8595], ["H", "2i", 0.055, 0.114, 0.9078], ["H", "2i", 0.0953, 0.938, 0.6453], ["H", "2i", 0.2535, 0.576, 0.9693], ["H", "2i", 0.2865, 0.0717, 0.92], ["H", "2i", 0.2778, 0.549, 0.2374], ["H", "2i", 0.4594, 0.3705, 0.8793], ["H", "2i", 0.4572, 0.7958, 0.8472], ["N", "2i", 0.2674, 0.5379, 0.7351], ["S", "2i", 0.4346, 0.7541, 0.5669], ["Br", "2i", 0.3059, 0.87, 0.1707]], "relaxed_in": "r²SCAN+rVV10", "starting_structure": "a measured one from the Crystallography Open Database"}, "values": {"sites": {"C1": {"Vzz_1e21_V_per_m2": 3.18, "asymmetry": 0.04}, "C2": {"Vzz_1e21_V_per_m2": 2.74, "asymmetry": 0.45}, "C3": {"Vzz_1e21_V_per_m2": 3.11, "asymmetry": 0.05}, "C4": {"Vzz_1e21_V_per_m2": -2.61, "asymmetry": 0.31}, "C5": {"Vzz_1e21_V_per_m2": 3.63, "asymmetry": 0.19}, "C6": {"Vzz_1e21_V_per_m2": 4.34, "asymmetry": 0.3}, "C7": {"Vzz_1e21_V_per_m2": 2.76, "asymmetry": 0.44}, "C8": {"Vzz_1e21_V_per_m2": -2.38, "asymmetry": 0.04}, "C9": {"Vzz_1e21_V_per_m2": 2.41, "asymmetry": 0.97}, "C10": {"Vzz_1e21_V_per_m2": -2.91, "asymmetry": 0.6}, "H1": {"Vzz_1e21_V_per_m2": 2.75, "asymmetry": 0.08, "isotope": "2H", "quadrupole_coupling_size_MHz": 0.19, "highest_NQR_line_MHz": 0.146}, "H2": {"Vzz_1e21_V_per_m2": 2.85, "asymmetry": 0.07, "isotope": "2H", "quadrupole_coupling_size_MHz": 0.197, "highest_NQR_line_MHz": 0.151}, "H3": {"Vzz_1e21_V_per_m2": 2.5, "asymmetry": 0.07, "isotope": "2H", "quadrupole_coupling_size_MHz": 0.173, "highest_NQR_line_MHz": 0.133}, "H4": {"Vzz_1e21_V_per_m2": 2.72, "asymmetry": 0.03, "isotope": "2H", "quadrupole_coupling_size_MHz": 0.188, "highest_NQR_line_MHz": 0.142}, "H5": {"Vzz_1e21_V_per_m2": 2.84, "asymmetry": 0.06, "isotope": "2H", "quadrupole_coupling_size_MHz": 0.196, "highest_NQR_line_MHz": 0.15}, "H6": {"Vzz_1e21_V_per_m2": 2.43, "asymmetry": 0.1, "isotope": "2H", "quadrupole_coupling_size_MHz": 0.168, "highest_NQR_line_MHz": 0.13}, "H7": {"Vzz_1e21_V_per_m2": 2.82, "asymmetry": 0.04, "isotope": "2H", "quadrupole_coupling_size_MHz": 0.195, "highest_NQR_line_MHz": 0.148}, "H8": {"Vzz_1e21_V_per_m2": 2.79, "asymmetry": 0.07, "isotope": "2H", "quadrupole_coupling_size_MHz": 0.193, "highest_NQR_line_MHz": 0.148}, "H9": {"Vzz_1e21_V_per_m2": 2.85, "asymmetry": 0.05, "isotope": "2H", "quadrupole_coupling_size_MHz": 0.197, "highest_NQR_line_MHz": 0.15}, "H10": {"Vzz_1e21_V_per_m2": 2.66, "asymmetry": 0.06, "isotope": "2H", "quadrupole_coupling_size_MHz": 0.184, "highest_NQR_line_MHz": 0.141}, "N": {"Vzz_1e21_V_per_m2": -3.42, "asymmetry": 0.11, "isotope": "14N", "quadrupole_coupling_size_MHz": 1.69, "highest_NQR_line_MHz": 1.32}, "S": {"Vzz_1e21_V_per_m2": 16.4, "asymmetry": 0.49, "isotope": "33S", "quadrupole_coupling_size_MHz": 27.6, "highest_NQR_line_MHz": 14.3}, "Br": {"Vzz_1e21_V_per_m2": 3.39, "asymmetry": 0.23, "Vzz_axis": "at 18° to the line to its nearest atom, an H", "isotope": "79Br", "quadrupole_coupling_size_MHz": 25.3, "highest_NQR_line_MHz": 12.8}}}, "ground_state": {"method": "r²SCAN+rVV10", "program": "dft", "energy_above_hull_meV_per_atom": 219, "magnetic_order": "none"}, "notes_on_the_results": {"notes": ["By Löwdin's projections, Br's p orbital along the axis of Vzz holds 1.90 electrons, and the two across it 1.92 each on average. These counts move charge from anions to cations, so they compare only between sites with like neighbours, and to about 0.03 electron. In our tests an imbalance of under 0.2 electron followed the gradient poorly.", "Where the asymmetry is near 1, Vzz's sign and axis say little."]}, "run_times": {"this_property": ["r²SCAN+rVV10 single point with electric field gradients (46 atoms, 96 k-points): 28 s on 16 vCPUs (Intel Xeon).", "r²SCAN+rVV10 single point (46 atoms, 96 k-points): 28 s on 16 vCPUs (AMD EPYC).", "Together these used 15 vCPU-minutes."]}}